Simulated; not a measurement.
{"formula": "Ca6IrSb2", "space_group": "P-62m", "property": "electric field gradients and quadrupole couplings", "method": {"name": "r²SCAN+rVV10", "program": "dft", "known_error": "In our tests on 74 crystals, none a known magnet or with a U, 83 quadrupole couplings lay typically 10% from the measured ones, but small ones can be far off, and in four salts with nearly degenerate d orbitals Fe's Mössbauer splittings were mostly 1.6 to 3 times too large."}, "notes": ["Spin–orbit coupling is left out, which can move the gradients at and beside Ir and Sb. In our tests it moved some heavy elements' by next to nothing, and Bi's in Bi₂Se₃ by over half.", "The gradients are those of the magnetic state, whose order, uneven filling of the orbitals or slight distortion can give a site a gradient or an asymmetry that the structure's symmetry forbids.", "The remaining notes are on the crystal's structure and ground state.", "r²SCAN+rVV10 can give a metal moments that are too large, or that the real one lacks, and can choose the wrong order."], "caution": "Some of these results are doubtful; see the notes after them.", "values": {"sites": null}, "structure": {"cell": {"a": 8.153, "c": 4.5}, "sites": [["Ca", "3f", 0.3981, 0, 0], ["Ca", "3g", 0.7601, 0, 0.5], ["Ir", "1a", 0, 0, 0], ["Sb", "2d", "1/3", "2/3", 0.5]], "relaxed_in": "r²SCAN+rVV10", "starting_structure": "a calculated one from the Alexandria database"}, "ground_state": {"method": "r²SCAN+rVV10", "program": "dft", "energy_above_hull_meV_per_atom": 31, "magnetic_order": "antiferromagnetic"}, "notes_on_the_results": {"notes": ["The gradients are for atoms at rest. Vzz is the tensor's principal value of largest size, in 10²¹ V/m², and η its asymmetry. C_Q is the size of eQVzz/h, for ¹⁹¹Ir, which has spin 3/2 and Q = +816 mb (Stone, IAEA, INDC(NDS)-0833, 2021). A site's number counts its element's sites in the structure's order. None is given as a value, since a gradient at Ir didn't settle.", "The gradient at Ir didn't settle, since its Vzz of about +3.40 changes by 1.34 on a coarser mesh of k-points.", "Vzz at other sites: Ca1 +0.21, Ca2 −1.68 (with η = 0.86, so of unsure sign), Sb +0.31.", "At another element's site that isn't called unsure, a coarser mesh of k-points may change the gradient by up to a quarter, or by 0.04 × 10²¹ V/m² where it is small.", "The remaining notes are on the crystal's structure and ground state.", "Spin–orbit coupling takes the ground state's density of states at the Fermi level from 0.42 to 0.32 per eV per atom."]}, "run_times": {"this_property": ["r²SCAN+rVV10 single point with electric field gradients, 2 runs (18 atoms, spin-polarised, 800 eV cutoff): 3.5 min (6×6×6 k-mesh) and 4.3 min (448 k-points) on 16 vCPUs (AMD EPYC)."]}}